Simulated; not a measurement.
{"formula": "Na2CeNpS4", "space_group": "P2/m", "property": "altermagnetism and spin splitting", "method": {"name": "r²SCAN", "program": "dft", "known_error": "Its classing of a given order agreed with a second analysis for all 137 antiferromagnets in our tests, so it is as sure as the calculated order and structure."}, "notes": ["These values belong to the calculated collinear order, which may well not be the real one, and another order would have others.", "The values leave out spin–orbit coupling.", "The remaining notes are on the crystal's structure and ground state.", "r²SCAN leaves the 4f electron of trivalent Ce at the Fermi level, which can make an insulator a metal. A partly filled 4f shell has several states in r²SCAN, and a calculation can end in one that is up to 0.1 eV per atom above the lowest.", "A partly filled 5f shell has several states in r²SCAN, and a calculation can end in one that is up to 0.1 eV per atom above the lowest, with another gap and another ranking of the magnetic orders.", "The moments on neptunium are the spins alone, without the orbital moment, which opposes the spin and is usually as large or larger. The real moments on neptunium, and their order, may be quite different, or they may vanish.", "r²SCAN puts the filled 5f levels of neptunium too high and the empty ones too low, so the real gap may be much wider than r²SCAN's.", "r²SCAN can choose the wrong magnetic order, or give one to a crystal that really has none."], "structure": {"cell": {"a": 7.169, "b": 4.14, "c": 7.025, "beta": 109.93}, "sites": [["Na", "1a", 0, 0, 0], ["Na", "1e", 0.5, 0.5, 0], ["Ce", "1f", 0, 0.5, 0.5], ["Np", "1g", 0.5, 0, 0.5], ["S", "2m", 0.2483, 0, 0.7346], ["S", "2n", 0.2589, 0.5, 0.2677]], "relaxed_in": "r²SCAN", "starting_structure": "a calculated one from the Alexandria database"}, "values": {"is_altermagnet": false, "largest_spin_moment_within_a_sphere_μB": 3.62}, "ground_state": {"method": "r²SCAN", "program": "dft", "energy_above_hull_meV_per_atom": 0, "magnetic_order": "antiferromagnetic"}, "notes_on_the_results": {"notes": ["In the calculated order, Np spins are opposed in all of the Np–Np pairs at 4.14 Å. In the calculated order, Ce spins are opposed in all of the Ce–Ce pairs at 4.14 Å. The real crystal's pattern can be another.", "It isn't an altermagnet, since a translation takes one spin's atoms to the other's, which makes the two spins' bands the same at every k-point. None of the orders that were searched is one."]}}